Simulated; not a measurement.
{"formula": "CdSiSb2", "space_group": "I-42d", "property": "Seebeck coefficient against doping and temperature", "of": {"carriers": "holes"}, "method": {"name": "Boltzmann equation at a constant relaxation time, on HSE06's bands with spin–orbit coupling, as our own script fitted them to its levels and r²SCAN's", "program": "The DFT code and BoltzTraP2 26.3.1", "known_error": "In our tests on 16 doped crystals with gaps under 1 eV in r²SCAN, it missed 66 measured coefficients by 20 μV/K in the median, and nine in ten by under 70."}, "notes": ["BoltzTraP2 interpolated the bands from 200 k-points that symmetry leaves distinct, and misses further points near the edges by about 2 meV.", "Each mass is that of one parabolic band with as many holes and the same conductivity or Seebeck coefficient.", "The values without an axis are for grains of all orientations side by side.", "While one sign of carrier conducts, the coefficient depends on how the relaxation time changes with energy, and not on its length. The second set of values has scattering in proportion to the density of states, which in doped crystals missed measurements by more, nearly always falling short, and sometimes had the wrong sign.", "Doping only moves the Fermi level in the static crystal's bands, which is crude at 10²¹ per cm³. Phonon drag and polarons are left out, and whether the crystal can be so doped or so heated isn't calculated.", "The remaining notes are on the crystal's structure and ground state.", "Without spin–orbit coupling, a narrow gap in r²SCAN+rVV10 of a compound of Sb, Te, Hg or Tl can be too wide as well as too narrow.", "With spin–orbit coupling a gap in r²SCAN+rVV10 is usually too narrow, so it needn't be nearer the real one than the gap without."], "caution": "Some of these results are doubtful; see the notes after them.", "structure": {"cell": {"a": 6.318, "c": 11.984}, "sites": [["Cd", "4a", 0, 0, 0], ["Si", "4b", 0, 0, 0.5], ["Sb", "8d", 0.2788, 0.25, 0.125]], "relaxed_in": "r²SCAN+rVV10", "starting_structure": "a calculated one from the Alexandria database"}, "values": {"net_doping_per_cm3": [1e+18, 1e+19, 1e+20, 1e+21], "seebeck_coefficient_microvolt_per_K": {"300 K": [324, 162, 75, null], "600 K": [462, 276, 137, 56], "900 K": [526, 357, 191, 82]}, "seebeck_coefficient_with_scattering_by_density_of_states_microvolt_per_K": {"300 K": [229, 81, 19, null], "600 K": [348, 166, 48, -2], "900 K": [352, 235, 84, 2]}, "seebeck_coefficient_by_axis_microvolt_per_K": {"a": {"300 K": [352, 181, 77, null], "600 K": [480, 290, 139, 55], "900 K": [534, 364, 192, 80]}, "c": {"300 K": [297, 138, 70, null], "600 K": [436, 253, 133, 59], "900 K": [513, 343, 189, 86]}}, "conductivity_over_relaxation_time_1e18_per_ohm_m_s": {"300 K": [0.12, 1.1, 7.8, null], "600 K": [0.095, 0.91, 7.5, 50], "900 K": [0.081, 0.78, 6.9, 47]}, "conductivity_over_relaxation_time_by_axis_1e18_per_ohm_m_s": {"a": {"300 K": [0.09, 0.91, 7.8, null], "600 K": [0.084, 0.83, 7.5, 48], "900 K": [0.077, 0.74, 6.8, 45]}, "c": {"300 K": [0.18, 1.4, 7.8, null], "600 K": [0.12, 1.1, 7.6, 53], "900 K": [0.09, 0.85, 7.1, 50]}}, "undoped_seebeck_coefficient_microvolt_per_K": {"600 K": -338, "900 K": -216}, "undoped_seebeck_coefficient_with_scattering_by_density_of_states_microvolt_per_K": {"600 K": -654, "900 K": -399}, "undoped_seebeck_coefficient_by_axis_microvolt_per_K": {"a": {"600 K": -371, "900 K": -232}, "c": {"600 K": -283, "900 K": -187}}, "undoped_conductivity_over_relaxation_time_1e18_per_ohm_m_s": {"600 K": 0.00057, "900 K": 0.021}, "undoped_conductivity_over_relaxation_time_by_axis_1e18_per_ohm_m_s": {"a": {"600 K": 0.00054, "900 K": 0.02}, "c": {"600 K": 0.00064, "900 K": 0.022}}, "undoped_carriers_of_each_sign_per_cm3": {"600 K": 1800000000000000.0, "900 K": 9.4e+16}, "fermi_level_below_the_valence_band_top_eV": {"300 K": [-0.03, 0.05, 0.19, null], "600 K": [-0.13, 0.0, 0.17, 0.49], "900 K": [-0.27, -0.09, 0.13, 0.46]}, "conductivity_mass_in_electron_masses": {"300 K": [0.23, 0.26, 0.36, null], "600 K": [0.3, 0.31, 0.38, 0.57], "900 K": [0.36, 0.36, 0.41, 0.6]}, "seebeck_mass_in_electron_masses": {"300 K": [0.27, 0.32, 0.56, null], "600 K": [0.39, 0.42, 0.58, 0.95], "900 K": [0.52, 0.53, 0.64, 0.95]}, "highest_power_factor_over_relaxation_time_1e10_W_per_m_K2_s": {"300 K": 4.8, "600 K": 16, "900 K": 32}, "doping_at_that_power_factor_per_cm3": {"300 K": 2e+20, "600 K": 3e+20, "900 K": 6e+20}, "seebeck_coefficient_at_that_power_factor_microvolt_per_K": {"300 K": 63, "600 K": 93, "900 K": 100}, "with_a_coefficient_of_at_least_100_microvolt_per_K": {"highest_power_factor_over_relaxation_time_1e10_W_per_m_K2_s": {"300 K": 3.2, "600 K": 16}, "doping_at_that_power_factor_per_cm3": {"300 K": 3e+19, "600 K": 2e+20}, "seebeck_coefficient_at_that_power_factor_microvolt_per_K": {"300 K": 100, "600 K": 100}}, "gap_of_these_bands_eV": 0.84}, "ground_state": {"method": "r²SCAN+rVV10", "program": "dft", "energy_above_hull_meV_per_atom": 79, "magnetic_order": "none"}, "notes_on_the_results": {"notes": ["The bands are r²SCAN's, corrected by a fit to HSE06's own levels at 38 k-points. Near the edges the fit misses a point that is left out of it by about 5 meV, on average.", "The bands have a gap of 0.84 eV, against a gap of 0.51 eV in r²SCAN with spin–orbit coupling. HSE06 was made self-consistent on a thin k-mesh, which can widen a narrow gap by about 0.05 eV.", "Within 0.3 eV of their top, the valence bands have maxima at Γ (one valley) and at Γ (one valley, 0.15 eV lower).", "The undoped crystal's own electrons and holes change the coefficient by 10 μV/K or more up to 10¹⁸ per cm³ at 900 K, and the second set's often at heavier doping and lower temperature too. Those values hang on the gap, and on giving electrons and holes the same relaxation time.", "The undoped values hang on the gap, and the coefficient above all on the assumption that electrons and holes have the same relaxation time. At 600 and 900 K they hold only for a perfect crystal, since a real one's defects can outnumber so few carriers. At 300 K the gap is too wide for the sums to give them.", "A null Seebeck coefficient at one doping is where the Fermi level would lie over 0.5 eV beyond the gap, which wasn't calculated.", "The highest power factor is sought among the dopings of 10¹⁷ to 10²¹ per cm³ that give the coefficient the carriers' own sign, and leave the Fermi level within 0.5 eV of the gap. At 300 and 600 K its coefficient is under 100 μV/K in size, so the carriers' own conduction of heat would leave a poor thermoelectric."]}, "run_times": {"this_property": ["r²SCAN single point, 2 runs (8 atoms): 6 s (36 k-points) and 9 s (200 k-points) on 4 vCPUs (AMD EPYC).", "r²SCAN single point with band energies, 2 runs (8 atoms, 5×5×5 k-mesh): 9 s (bands at 3 k-points) and 19 s (bands at 61 k-points) on 4 vCPUs (AMD EPYC).", "r²SCAN+SOC single point with band energies, 5 runs (8 atoms, 75 k-points): from 11 s (bands at 19 k-points) to 34 s (bands at 96 k-points) on 16 vCPUs (AMD EPYC), summing to 99 s.", "r²SCAN+SOC single point with band energies, 2 runs (8 atoms, 75 k-points): 19 s (bands at 5 k-points) and 26 s (bands at 7 k-points) on 4 vCPUs (AMD EPYC).", "Gaussian-process model of a hybrid's correction to the bands, 3 runs: 1 s each on 4 vCPUs (Intel Xeon), summing to 3 s.", "HSE06+SOC single point with band energies, 2 runs (8 atoms, 16 k-points, light settings): 2.0 min (bands at 18 k-points) and 2.0 min (bands at 15 k-points) on 16 vCPUs (AMD EPYC).", "BoltzTraP2, band interpolation and Boltzmann transport (8 atoms, 16 bands, 200 irreducible k-points): 9 s on 4 vCPUs (Intel Xeon).", "BoltzTraP2, band interpolation and search for valleys (8 atoms, 16 bands, 200 irreducible k-points): 8 s on 4 vCPUs (Intel Xeon).", "Together these used 97 vCPU-minutes."]}}